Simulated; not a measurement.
{"formula": "SrGa2S4", "space_group": "Fddd", "property": "relaxed structure and ground state", "method": {"name": "HSEsol", "program": "dft", "in_general": "The crystal is relaxed with density functional theory in a plane-wave PAW code, using HSEsol, a hybrid of PBEsol with a quarter of exact exchange at short range, with spin. DFT starts from a learned potential's guess (PET-MAD or PET-OMat) where that lies near the starting structure, and from the starting structure too where the guess goes far. A few collinear magnetic orders are tried wherever a moment survives, and the relaxation keeps the starting symmetry unless such an order lowers it. All this is at 0 K, for perfectly ordered crystals, without zero-point energy, spin–orbit coupling, a Hubbard U or long-range dispersion forces. Here r²SCAN relaxes each crystal first and searches its magnetic orders. HSEsol then relaxes it again on a coarser k-mesh, and its energy is corrected to the usual mesh by the change that r²SCAN shows between the two. In HSE06, where we tested it, that leaves an error of about 2 meV per atom in an insulator, and up to 20 in a metal. Where both functionals give a crystal no moments and a gap of over 0.15 eV, and r²SCAN shows that the coarser mesh displaces its structure, that is corrected in the same way.", "caveats": ["HSEsol keeps HSE06's screening length, which HSE06's authors chose partly by its agreement with 13 solids' measured band gaps, and this crystal may have been among them."]}, "structure": {"origin_choice": 2, "cell": {"a": 12.134, "b": 20.369, "c": 20.769}, "sites": [["Sr", "8a", 0.125, 0.125, 0.125], ["Sr", "8b", 0.125, 0.125, 0.625], ["Sr", "16g", 0.125, 0.125, 0.3732], ["Ga", "32h", 0.0858, 0.3039, 0.2498], ["Ga", "32h", 0.1237, 0.2625, 0.7506], ["S", "32h", 0.0011, 0, 0.9175], ["S", "32h", 0.0013, 0.2503, 0.6678], ["S", "32h", 0.0043, 0.3447, 0.499], ["S", "32h", 0.0153, 0.0785, 0.7511]], "relaxed_in": "HSEsol", "starting_structure": "a calculated one from the Materials Project", "before_relaxation": {"space_group": "Fddd", "origin_choice": 2, "cell": {"a": 12.242, "b": 20.575, "c": 20.993}, "sites": [["Sr", "8a", 0.125, 0.125, 0.125], ["Sr", "8b", 0.125, 0.125, 0.625], ["Sr", "16g", 0.125, 0.125, 0.3733], ["Ga", "32h", 0.0857, 0.3034, 0.2499], ["Ga", "32h", 0.1235, 0.2628, 0.7504], ["S", "32h", 0.001, 0, 0.9179], ["S", "32h", 0.0011, 0.2503, 0.6683], ["S", "32h", 0.0061, 0.3452, 0.499], ["S", "32h", 0.0149, 0.0772, 0.751]]}}, "values": {"volume_Å3_per_atom": 22.92, "density_g_per_cm3": 3.68, "formation_energy_eV_per_atom": -1.346, "band_gap_eV": 3.89, "least_direct_gap_eV": 3.9, "magnetic_order": "none"}, "notes_on_the_results": {"notes": ["Relaxed SrGa₂S₄: space group Fddd, 56 atoms in the primitive cell, 22.92 Å³ per atom, 3.68 g/cm³", "Neighbours: Sr1, Sr2 and Sr3 have 8 S at 3.08 to 3.11 Å. Ga1 and Ga2 have 4 S at 2.23 to 2.29 Å [GaS₄, with angles of 97 to 124°]. S1 and S2 have 2 Ga at 2.28 to 2.29 Å (83° apart) and 2 Sr at 3.08 to 3.11 Å. S3 and S4 have 2 Ga at 2.23 to 2.29 Å (113° apart) and 2 Sr at 3.08 to 3.09 Å. The shortest Ga–Ga distance is 3.02 Å and Sr–Ga 3.83 Å.", "Formation energy: −1.346 eV per atom, from fcc Sr (space group Fm-3m, ferromagnetic in the lowest state that our search found in HSEsol, unlike the real metal), α-Ga (space group Cmce) and orthorhombic S₈ (space group Fddd).", "Magnetism: no moments.", "r²SCAN had relaxed the crystal to 23.71 Å³ per atom.", "Band gap (HSEsol): 3.89 eV, indirect, from a point near k = (0, 0.74, 0) to a point near k = (0, 0.33, 0). At their nearest, the two edges' k-points lie 0.12 Å⁻¹ apart. The least direct gap is 3.90 eV, at a point near k = (0, 0.44, 0). On this structure r²SCAN's gap is 3.28 eV, and its least direct gap is 3.29 eV. Here k is in the reciprocal axes of the conventional cell."]}, "run_times": {"this_calculation": ["The learned potential PET-MAD, first guess at the structure, which DFT may not use (56 atoms): 9 s on 4 vCPUs (AMD EPYC).", "r²SCAN single point, 3 runs (56 atoms): from 24 s (2×2×2 k-mesh, spin-polarised) to 47 s (32 k-points) on 16 vCPUs (Intel Xeon), summing to 96 s.", "r²SCAN single point (56 atoms, 4 k-points): 21 s on 4 vCPUs (AMD EPYC).", "r²SCAN relaxation (56 atoms, 2×2×2 k-mesh, 4 steps): 13 s on 16 vCPUs (AMD EPYC).", "HSEsol relaxation (56 atoms, 4 k-points, 5 steps): 23 min on 32 vCPUs (AMD EPYC).", "r²SCAN single point with band energies, 3 runs (56 atoms, 2×2×2 k-mesh): from 24 s (bands at 15 k-points) to 2.0 min (bands at 35 k-points) on 16 vCPUs (AMD EPYC), summing to 2.9 min.", "HSEsol single point with band energies (56 atoms, 4 k-points, bands at 3 k-points): 4.6 min on 32 vCPUs (AMD EPYC).", "Together these used 16 vCPU-hours."]}}